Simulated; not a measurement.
{"property": "formation energy and charge levels of a defect in a 2D semiconductor or insulator", "host": "monolayer WSi₂N₄ (MoSi₂N₄ type (α₁))", "formula": "WSi2N4", "defect": "an interstitial of Si inside the layer", "symbol": "Si_i", "series": ["Interstitials in monolayer WSi₂N₄, with what is put in changing", "Monolayers with Si as an interstitial, with the host changing"], "method": "Plane-wave PAW DFT in our DFT code, on a free-standing monolayer that repeats only in its plane, with no symmetry and no vibrations. r²SCAN+rVV10 made 99 rough relaxations in a cell of 112 sites at one k-point, from different sites, remade bonds, random moves and net spins, and from the lowest neutral shapes among 120 relaxations in the learned potential PET-MAD and in another. r²SCAN+rVV10 relaxed the lowest few at each charge in the main cell of 252 sites at Γ, and HSE06, which has no dispersion here, relaxed the lowest few of those, and each charge's shape at the next. r²SCAN+rVV10 also tried HSE06's lowest. rev-vdW-DF2 relaxed only r²SCAN+rVV10's lowest, or failing that HSE06's. Each of these three functionals has its own lattice, which is held. Forces were brought under 0.025 eV/Å. The charges from −2 to +2 were tried. The screened hybrid is a single point on HSE06's structure. It is r²SCAN with a share of exact exchange that follows the sheet's calculated screening, from 11% at short range to 100% at long range. Spin–orbit coupling is only in the values that name it, which are single points with any moment along the normal. Each listed charge's lowest state in the main cell was tested by our DFT code's search for lower electronic states. A charged cell is corrected to a lone defect by our own form of the dielectric-slab correction (after Komsa and others, Phys. Rev. X 4, 031044), with r²SCAN+rVV10's static polarisabilities and the far atoms' potentials.", "lab_check_and_known_error": "This kind missed its lab check for levels, sites and ionisation energies, and passed it for the type of doping. The levels were measured by tunnelling in Mo and W dichalcogenides on substrates, while these sheets are free, and are themselves uncertain by 0.1 to 0.35 eV. With spin–orbit shifts added, HSE06's one-electron levels missed 21 measured depths by 0.30 eV on average (14% of the gap, against a mark of 10%), mostly by being shallower, and ordered 87% of clearly different pairs rightly. Its charge transition levels missed 12 by 0.29 eV (15%), the screened hybrid's by 0.27 (14%), and both ordered only 55% rightly. HSE06 had the measured type of doping in 24 of 26 cases, and the site, shape or spin in 10 of 14, some of them measured on thicker crystals, and two hosts' ionisation energies missed by 3% on average. Before doubtful measurements were set aside those were 25 of 29, 10 of 15 and, for three hosts, 6%. No formation energy was checked against a measurement. In r²SCAN+rVV10, and mostly in Mo and W dichalcogenides, a cell about twice as large moved formation energies and levels by 0.02 eV on average (under 1% of the mean energy or gap), though a shallow carrier's can move by 0.2. In that functional VASP repeated 49 formation energies to 0.02 eV on average (0.7% of their mean size), and 99 levels to under 0.01 eV (0.3% of the gap). In 59 cases from across this kind, a search with three times the starts found an HSE06 state that was over 0.1 eV lower (4% of a typical gap) at 10 of 195 charges, by up to 0.85 eV, though at none in a Mo or W dichalcogenide.", "definitions": "A defect counts as named while its guests stay near their sites and no other atom leaves its own by most of a bond. Other defects of the same atoms, such as swaps, weren't searched in full. Charge transition levels are thermodynamic, between the lowest shapes and spins found at each charge, and include the weakly screened energy of charging a sheet in vacuum. Of the band gaps, only the screened hybrid's and G₀W₀'s have that energy too, so a level just beyond another method's edge (a negative depth) can be inside a free sheet's gap. The screened hybrid's depths can be a few tenths of an eV too large, as its gap is mostly wider than G₀W₀'s and lacks spin–orbit coupling. A substrate or a dielectric would narrow the gap, and make donors and acceptors shallower. A carrier spreads over the cell if its mean weight on the outer half of the atoms is over 60% of that on all. A charge that is only such a carrier isn't counted, and a method that doesn't hold a charge has no value for its levels. A defect that is positive at mid-gap acts as a donor, and one that is negative as an acceptor, while a neutral one may still be a deep trap. There two charges are given where a level lies within 0.1 eV, and a neutral defect's spread carrier counts as given up. The screening length is 2π times the in-plane polarisability. One-electron levels are Kohn–Sham eigenvalues above that method's valence band, aligned by the far atoms with no charge correction. They're among the ten bands on either side of the last filled one, less those that spread over the cell. Without spin or spin–orbit coupling each holds two electrons. HSE06's solid reservoirs have r²SCAN+rVV10's cells, which are scaled to its own minimum unless they hold layers, chains or molecules. In a limit that is rich in one of the host's elements, the monolayer sets the other's, and no further compound is considered. A method in which the monolayer is unstable against its elements has no such limits. Heights count from the bent sheet, and nearest atoms are in Å from the defect's middle, with z along the normal. Moments are Hirshfeld's. A small v is a vacancy.", "notes": ["In HSE06 and r²SCAN+rVV10 neutral Si_i is metastable, since the same atoms are lower as another defect, which is described at the end. No barrier between them was calculated, and no other neutral value is of that form.", "In HSE06 the level to the charge -2 lies well inside the conduction band, and isn't listed."], "host_values": {"lattice_constants_Å": {"HSE06": [2.889], "r²SCAN+rVV10": [2.892], "rev-vdW-DF2": [2.907]}, "bonds_in_HSE06_Å": {"Si–N": [1.73, 1.74], "W–N": [2.08]}, "band_gap_eV": {"HSE06": 2.64, "screened hybrid": 3.26, "r²SCAN+rVV10": 2.24, "rev-vdW-DF2": 2.08, "r²SCAN+rVV10 with spin–orbit coupling": 2.23, "G₀W₀ from r²SCAN, on HSE06's structure": 3.07}, "valence_band_from_the_vacuum_eV": {"HSE06": -5.48, "screened hybrid": -5.79, "r²SCAN+rVV10": -5.22, "rev-vdW-DF2": -5.35, "r²SCAN+rVV10 with spin–orbit coupling": -5.22}, "static_screening_length_in_r²SCAN+rVV10_Å": 46.8, "formation_energy_eV_per_formula_unit": {"HSE06": -7.08, "r²SCAN+rVV10": -7.95, "rev-vdW-DF2": -7.24}}, "formation_energy_when_neutral_eV": {"caution": "Some of these results are doubtful; see the notes after them.", "from diamond-structure Si": {"HSE06": 8.83, "r²SCAN+rVV10": 8.77, "rev-vdW-DF2": 8.54}, "notes_on_the_results": {"caution": ["At the charge 0 the same atoms were 4.5 eV lower as another defect, in HSE06, which isn't counted."]}}, "energy_released_as_the_free_neutral_atom_joins_the_sheet_eV": {"HSE06": -4.25, "r²SCAN+rVV10": -3.96, "rev-vdW-DF2": -3.91}, "charge_with_the_Fermi_level_at_mid_gap": {"HSE06": "0", "screened hybrid": "0", "r²SCAN+rVV10": "0", "rev-vdW-DF2": "0"}, "charges_stable_within_the_gap": {"HSE06": [1, 0, -1], "screened hybrid": [1, 0, -1]}, "charge_transition_levels": [{"transition": "(+2/+1)", "from_the_vacuum_eV": {"HSE06": -5.93, "screened hybrid": -5.89, "r²SCAN+rVV10": -5.79, "rev-vdW-DF2": -5.91, "r²SCAN+rVV10 with spin–orbit coupling": -5.76}, "above_the_valence_band_eV": {"HSE06": -0.44, "screened hybrid": -0.09, "r²SCAN+rVV10": -0.58, "rev-vdW-DF2": -0.57, "r²SCAN+rVV10 with spin–orbit coupling": -0.54}, "below_the_conduction_band_eV": {"HSE06": 3.08, "screened hybrid": 3.35, "r²SCAN+rVV10": 2.82, "rev-vdW-DF2": 2.65, "r²SCAN+rVV10 with spin–orbit coupling": 2.77}}, {"transition": "(+1/0)", "caution": "Some of these results are doubtful; see the notes after them.", "from_the_vacuum_eV": {"HSE06": -4.84, "screened hybrid": -4.84, "r²SCAN+rVV10": -4.8, "rev-vdW-DF2": -4.92, "r²SCAN+rVV10 with spin–orbit coupling": -4.77}, "above_the_valence_band_eV": {"HSE06": 0.64, "screened hybrid": 0.96, "r²SCAN+rVV10": 0.42, "rev-vdW-DF2": 0.43, "r²SCAN+rVV10 with spin–orbit coupling": 0.44}, "below_the_conduction_band_eV": {"HSE06": 2.0, "screened hybrid": 2.3, "r²SCAN+rVV10": 1.82, "rev-vdW-DF2": 1.65, "r²SCAN+rVV10 with spin–orbit coupling": 1.79}, "notes_on_the_results": {"caution": ["At the charge 0 the same atoms were 4.5 eV lower as another defect, in HSE06, which isn't counted."]}}, {"transition": "(0/-1)", "caution": "Some of these results are doubtful; see the notes after them.", "from_the_vacuum_eV": {"HSE06": -3.02, "screened hybrid": -2.97, "r²SCAN+rVV10": -3.05, "rev-vdW-DF2": -3.44, "r²SCAN+rVV10 with spin–orbit coupling": -3.06}, "above_the_valence_band_eV": {"HSE06": 2.46, "screened hybrid": 2.82, "r²SCAN+rVV10": 2.17, "rev-vdW-DF2": 1.91, "r²SCAN+rVV10 with spin–orbit coupling": 2.16}, "below_the_conduction_band_eV": {"HSE06": 0.18, "screened hybrid": 0.44, "r²SCAN+rVV10": 0.08, "rev-vdW-DF2": 0.17, "r²SCAN+rVV10 with spin–orbit coupling": 0.07}, "notes_on_the_results": {"caution": ["At the charge 0 the same atoms were 4.5 eV lower as another defect, in HSE06, which isn't counted. At the charge -1 the same atoms were 0.8 eV lower as another defect, in r²SCAN+rVV10's rough search, which isn't counted."]}}], "agreement_of_the_methods": "HSE06, r²SCAN+rVV10 and rev-vdW-DF2 agree on the sign of the formation energy from the elements, and span 0.29 eV, or 3% of the largest. HSE06, screened hybrid, r²SCAN+rVV10 and rev-vdW-DF2 agree on its charge at mid-gap. From the vacuum, the 4 functionals' (+2/+1) levels span 0.14 eV, or 5% of HSE06's gap. From the vacuum, the 4 functionals' (+1/0) levels span 0.12 eV, or 5% of HSE06's gap. From the vacuum, the 4 functionals' (0/-1) levels span 0.47 eV, or 18% of HSE06's gap.", "states": [{"charge": 2, "method": "HSE06", "net_spin_μB": 0, "structure": "One W lies 1.15 Å along the normal from a site of W, with 3 N at 1.89 Å, 4 Si at 2.23 and 2.70 (×3) Å and 6 W at 3.11 Å. From it, that site's other neighbours are 3 N at 3.09 Å. One Si lies 1.08 Å along the normal from a site of W, with 3 N at 1.73 Å and 7 W at 2.23 and 3.08 (×6) Å.", "Bader_charges_e": ["W +0.99", "Si +2.92"], "one_electron_levels_in_the_gap_eV": {"HSE06": ["0.08: filled, 55% on W, 36% on N, 9% on Si", "0.95 (×2): empty, 65% on W, 28% on N, 7% on Si"], "r²SCAN+rVV10 with spin–orbit coupling": ["0.08 (×2): filled", "0.54 (×4): empty"]}, "charge_correction_eV": 4.47, "nearest_atoms": ["W 0.00 0.00 -1.16", "Si 0.00 0.00 1.07", "N 0.00 1.69 1.42", "N 1.47 -0.85 1.42", "N -1.47 -0.85 1.42", "N -0.01 1.87 -1.44", "N 1.61 -0.95 -1.45", "N -1.62 -0.94 -1.46", "Si -0.01 1.73 -3.23", "Si 1.50 -0.88 -3.23", "Si -1.50 -0.87 -3.24", "Si 0.00 1.71 3.18", "Si 1.49 -0.86 3.18", "Si -1.49 -0.86 3.18", "W -2.89 0.00 -0.01", "W -1.44 -2.50 -0.01", "W 2.89 0.00 0.00", "W 1.45 2.50 0.00", "W 1.44 -2.51 0.00", "W -1.45 2.50 0.00", "N 1.46 0.84 -3.58", "N -1.47 0.85 -3.60", "N 0.00 -1.71 -3.61", "N 1.46 0.84 3.58", "N -1.46 0.84 3.58", "N 0.00 -1.69 3.58"], "next_states_found": [{"higher_by_eV": {"HSE06": 0.06}, "net_spin_μB": 2, "structure": "One W lies 1.21 Å along the normal from a site of W, with 3 N at 1.91 and 1.93 (×2) Å, 4 Si at 2.23, 2.65 (×2) and 2.67 Å and 6 W at 3.11 (×2) and 3.15 (×4) Å. From it, that site's other neighbours are 3 N at 3.12 Å. One Si lies 1.02 Å along the normal from a site of W, with 3 N at 1.74 Å and 7 W at 2.23, 3.06 (×4) and 3.08 (×2) Å."}]}, {"charge": 1, "method": "HSE06", "net_spin_μB": 1, "structure": "One W lies 1.13 Å along the normal from a site of W, with 3 N at 1.90 and 1.93 (×2) Å, 4 Si at 2.20 and 2.69 (×3) Å and 6 W at 3.09 (×2) and 3.11 (×4) Å. From it, that site's other neighbours are 3 N at 3.07 Å. One Si lies 1.07 Å along the normal from a site of W, with 3 N at 1.73 Å and 7 W at 2.20, 3.07 (×2) and 3.09 (×4) Å.", "largest_moments_μB": ["W 0.59", "W 0.06", "W 0.06"], "Bader_charges_e": ["W +0.81", "Si +2.91"], "one_electron_levels_in_the_gap_eV": {"HSE06": ["0.21: up, filled, 66% on W, 29% on N, 6% on Si", "0.24: up, filled, 54% on W, 36% on N, 10% on Si", "1.35: up, empty, 64% on W, 28% on N, 8% on Si", "0.29: down, filled, 54% on W, 36% on N, 9% on Si", "1.60: down, empty, 63% on W, 28% on N, 9% on Si", "1.94: down, empty, 62% on W, 29% on N, 9% on Si"], "r²SCAN+rVV10 with spin–orbit coupling": ["0.24: filled", "0.27: filled", "0.41: filled", "0.82: empty", "1.07: empty", "1.43: empty"]}, "charge_correction_eV": 1.12, "nearest_atoms": ["W 0.00 0.00 -1.14", "Si 0.00 0.00 1.06", "N -0.01 1.70 1.42", "N 1.47 -0.86 1.42", "N -1.47 -0.85 1.41", "N -1.63 -0.94 -1.41", "N 0.01 1.90 -1.45", "N 1.65 -0.94 -1.45", "Si -1.50 -0.86 -3.19", "Si -0.01 1.73 -3.20", "Si 1.50 -0.87 -3.20", "Si -0.01 1.71 3.17", "Si 1.48 -0.86 3.17", "Si -1.49 -0.86 3.16", "W 1.43 2.50 -0.01", "W 2.88 -0.01 -0.01", "W -2.90 0.01 0.00", "W -1.44 -2.51 0.00", "W -1.46 2.50 -0.01", "W 1.43 -2.51 -0.01", "N 1.46 0.85 -3.60", "N -1.48 0.85 -3.60", "N 0.00 -1.70 -3.59", "N 1.45 0.84 3.58", "N -0.01 -1.69 3.58", "N -1.47 0.84 3.58"], "next_states_found": [{"higher_by_eV": {"HSE06": 0.22}, "net_spin_μB": 3, "structure": "One W lies 1.17 Å along the normal from a site of W, with 3 N at 1.95 Å, 4 Si at 2.19 and 2.65 (×3) Å and 6 W at 3.12 Å. From it, that site's other neighbours are 3 N at 3.10 Å. One Si lies 1.02 Å along the normal from a site of W, with 3 N at 1.74 Å and 7 W at 2.19 and 3.07 (×6) Å."}]}, {"charge": 0, "method": "HSE06", "net_spin_μB": 2, "structure": "One W lies 1.12 Å along the normal from a site of W, with 3 N at 1.95 Å, 4 Si at 2.17 and 2.67 (×3) Å and 6 W at 3.10 Å. From it, that site's other neighbours are 3 N at 3.06 Å. One Si lies 1.05 Å along the normal from a site of W, with 3 N at 1.74 Å and 7 W at 2.17 and 3.08 (×6) Å.", "largest_moments_μB": ["W 1.16", "Si 0.06", "W 0.05", "W 0.05", "W 0.05", "W 0.05", "W 0.05"], "Bader_charges_e": ["W +0.58", "Si +2.88"], "one_electron_levels_in_the_gap_eV": {"HSE06": ["0.43: up, filled, 53% on W, 37% on N, 10% on Si", "0.65 (×2): up, filled, 65% on W, 28% on N, 7% on Si", "0.56: down, filled, 53% on W, 36% on N, 11% on Si", "2.54 (×2): down, empty, 59% on W, 30% on N, 11% on Si"], "r²SCAN+rVV10 with spin–orbit coupling": ["0.42: filled", "0.52: filled", "0.77 (×2): filled", "1.92: empty", "2.02: empty"]}, "nearest_atoms": ["W 0.00 0.00 -1.13", "Si 0.00 0.00 1.04", "N 1.47 -0.85 1.42", "N 0.00 1.70 1.42", "N -1.47 -0.85 1.42", "N 0.00 1.92 -1.43", "N -1.67 -0.96 -1.43", "N 1.67 -0.96 -1.43", "Si 0.00 1.72 -3.16", "Si 1.49 -0.86 -3.16", "Si -1.49 -0.86 -3.16", "Si 1.48 -0.86 3.15", "Si 0.00 1.71 3.15", "Si -1.48 -0.86 3.15", "W 1.45 -2.50 -0.01", "W -2.89 0.00 -0.01", "W -1.45 2.51 -0.01", "W 2.89 0.00 -0.01", "W 1.45 2.51 -0.02", "W -1.45 -2.51 -0.01", "N -1.48 0.85 -3.60", "N 1.48 0.85 -3.60", "N 0.00 -1.71 -3.60", "N 1.46 0.84 3.59", "N 0.00 -1.69 3.59", "N -1.46 0.84 3.59"]}, {"charge": -1, "method": "HSE06", "net_spin_μB": 1, "structure": "One W lies 1.15 Å along the normal and 0.14 Å sideways from a site of W, with 3 N at 1.93 and 1.98 (×2) Å, 4 Si at 2.16 and 2.60 (×3) Å and 6 W at 3.00 (×2), 3.11 (×2) and 3.23 (×2) Å. From it, that site's other neighbours are 3 N at 2.99 and 3.14 (×2) Å. One Si lies 1.00 Å along the normal from a site of W, with 3 N at 1.74 (×2) and 1.77 Å and 7 W at 2.16, 3.03 (×2), 3.05 (×2) and 3.11 (×2) Å.", "largest_moments_μB": ["W 0.59", "W 0.07", "W 0.07"], "Bader_charges_e": ["W +0.31", "Si +2.84"], "one_electron_levels_in_the_gap_eV": {"HSE06": ["0.67: up, filled, 52% on W, 37% on N, 12% on Si", "1.23: up, filled, 65% on W, 27% on N, 8% on Si", "1.32: up, filled, 59% on W, 29% on N, 12% on Si", "0.75: down, filled, 52% on W, 36% on N, 12% on Si", "1.55: down, filled, 58% on W, 29% on N, 13% on Si"], "r²SCAN+rVV10 with spin–orbit coupling": ["0.65: filled", "0.70: filled", "1.27: filled", "1.35: filled", "1.56: filled"]}, "charge_correction_eV": 1.12, "nearest_atoms": ["W -0.09 -0.05 -1.17", "Si 0.06 0.04 0.99", "N 1.52 -0.82 1.42", "N 0.05 1.72 1.42", "N -1.43 -0.82 1.40", "N -1.74 -1.01 -1.50", "N 0.02 1.91 -1.39", "N 1.67 -0.94 -1.39", "Si 0.07 1.67 -3.11", "Si 1.48 -0.77 -3.10", "Si -1.50 -0.87 -3.21", "Si 0.03 1.73 3.14", "Si 1.51 -0.84 3.14", "Si -1.45 -0.84 3.12", "W -1.40 2.52 -0.01", "W 1.48 -2.47 -0.01", "W 2.92 0.03 -0.01", "W 1.49 2.52 -0.01", "W -2.87 -0.01 -0.03", "W -1.44 -2.48 -0.03", "N -1.45 0.85 -3.61", "N 0.02 -1.68 -3.61", "N 1.49 0.86 3.59", "N -1.43 0.86 3.58", "N 0.03 -1.67 3.58", "N 1.57 0.90 -3.67"], "next_states_found": [{"higher_by_eV": {"HSE06": 0.29}, "net_spin_μB": 3, "structure": "One W lies 1.04 Å along the normal from a site of W, with 3 N at 1.95 Å, 4 Si at 2.23 and 2.70 (×3) Å and 6 W at 3.08 Å. From it, that site's other neighbours are 3 N at 2.99 Å. One Si lies 1.19 Å along the normal from a site of W, with 3 N at 1.75 Å, 7 W at 2.23 and 3.14 (×6) Å and 3 Si at 2.55 Å."}]}], "lowest_neutral_shapes_of_the_search": [{"method": "r²SCAN+rVV10, roughly, in the small cell", "above_the_lowest_eV": 0.0, "net_spin_μB": 2, "structure": "One W lies 1.13 Å along the normal from a site of W, with 3 N at 1.95 Å, 4 Si at 2.17 and 2.66 (×3) Å and 6 W at 3.10 Å. From it, that site's other neighbours are 3 N at 3.08 Å. One Si lies 1.05 Å along the normal from a site of W, with 3 N at 1.74 Å and 7 W at 2.17 and 3.08 (×6) Å."}, {"method": "r²SCAN+rVV10, roughly, in the small cell", "above_the_lowest_eV": 0.57, "net_spin_μB": 0, "structure": "One N lies 0.95 Å outwards and 1.14 Å sideways from a site of N, with 4 Si at 1.69, 1.76 and 2.00 (×2) Å and 1 W at 2.25 Å. From it, that site's other neighbours are 2 W at 3.42 Å and 1 N at 3.67 Å. One Si lies 0.29 Å outwards and 0.42 Å sideways from a site of N, with 2 N at 1.69 and 2.05 Å, 3 W at 2.29 (×2) and 2.60 Å and 1 Si at 2.31 Å."}, {"method": "r²SCAN+rVV10, roughly, in the small cell", "above_the_lowest_eV": 0.95, "net_spin_μB": 0, "structure": "One Si lies 1.60 Å from the sheet's middle plane, with 3 N at 1.66 and 1.96 (×2) Å, 3 W at 2.13 and 2.96 (×2) Å and 3 Si at 2.30 (×2) and 2.32 Å. Of the host's atoms, these have drawn apart: N–W from 2.09 to 3.09 Å."}], "the_same_neutral_atoms_as_another_defect": {"lower_by_eV": {"HSE06": 4.54, "r²SCAN+rVV10": 4.57}, "method": "HSE06", "net_spin_μB": 0, "structure": "One Si lies 2.20 Å beyond the sheet's outer plane of atoms, in line with a site of N along the normal, with 1 N at 2.17 Å."}, "run_times": ["r²SCAN+rVV10 single point in our DFT code (112 atoms): 21 s on 4 vCPUs (AMD EPYC).", "r²SCAN+rVV10 rough relaxations of the search, up to eight in turn, in our DFT code, 19 runs (113 atoms): 96 to 3,402 s each on 4 vCPUs (AMD EPYC, Intel Xeon).", "relaxations with a learned potential, and not DFT (113 atoms): 18 s on one shared H100.", "relaxations with the learned potential PET-MAD, and not DFT (113 atoms): 451 s on 16 vCPUs (Intel Xeon).", "r²SCAN+rVV10 single point in our DFT code, 7 runs (252 to 253 atoms): 49 to 250 s each on 16 vCPUs (AMD EPYC, AMD EPYC 9755, Intel Xeon).", "r²SCAN+rVV10 relaxation in our DFT code, 10 runs (253 atoms): 150 to 883 s each on 16 vCPUs (AMD EPYC, AMD EPYC 9755, Intel Xeon).", "HSE06 single point in our DFT code (252 atoms): 15 s on one H200.", "HSE06 relaxation in our DFT code, 12 runs (253 atoms): 15 to 59 s each on one H100.", "r²SCAN+rVV10 search for a lower electronic state in our DFT code, 6 runs (253 atoms): 469 to 1,717 s each on 16 vCPUs (AMD EPYC, AMD EPYC 9755, Intel Xeon).", "HSE06 search for a lower electronic state in our DFT code, 6 runs (253 atoms): 65 to 131 s each on one H100.", "screened hybrid single point in our DFT code (252 atoms): 31 s on one H200.", "screened hybrid single point with a search for a lower electronic state in our DFT code, 5 runs (253 atoms): 63 to 248 s each on one H100.", "rev-vdW-DF2 single point in our DFT code (252 atoms): 57 s on 16 vCPUs (AMD EPYC).", "rev-vdW-DF2 relaxation with a search for a lower electronic state in our DFT code, 5 runs (253 atoms): 108 to 1,150 s each on 16 vCPUs (AMD EPYC, Intel Xeon).", "r²SCAN+rVV10 spin–orbit single point in our DFT code (252 atoms): 18 s on one H200.", "r²SCAN+rVV10 spin–orbit single point with a search for a lower electronic state in our DFT code, 5 runs (253 atoms): 25 to 70 s each on one H100."]}